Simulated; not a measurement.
{"formula": "Zn2(SeO4)(TeO3)", "space_group": "P2_1", "property": "large polarons", "method": {"name": "r²SCAN, by Fröhlich's model and Feynman's solution of it, from the band masses, the Born charges and the vibrations at Γ", "program": "dft", "known_error": "In our tests on six simple semiconductors and halides, the electrons' coupling lay within 20% of the value that follows from measurements in five (listed by Devreese, arXiv:cond-mat/0004497) and was half of it in CuCl (whose measured phonon we took from memory), and holes, edges of d or f bands and compounds of Pb, Bi or Po weren't tested."}, "notes": ["Spin–orbit coupling is left out. Where an edge is made of the levels of Te or Se, other than s levels, it can change that carrier's mass severalfold, and the other values change with the mass.", "Masses are in electron masses, at the polar phonons' energy from each band edge, and α is the Fröhlich coupling. The model leaves out short-range forces, which can trap a carrier whatever its α.", "Here k is in the reciprocal vectors of the cell that is given.", "The remaining notes are on the crystal's structure and ground state.", "The gap in r²SCAN is typically 20 to 30% too narrow, by our tests."], "caution": "Some of these results are doubtful; see the notes after them.", "structure": {"cell": {"a": 5.189, "b": 8.184, "c": 7.206, "beta": 101.9}, "sites": [["Zn", "2a", 0.0084, 0, 0.2441], ["Zn", "2a", 0.4587, 0.1928, 0.0202], ["Te", "2a", 0.0083, 0.9157, 0.8284], ["Se", "2a", 0.4568, 0.2977, 0.5766], ["O", "2a", 0.1806, 0.7109, 0.8498], ["O", "2a", 0.2142, 0.3762, 1.0005], ["O", "2a", 0.2378, 0.8493, 0.4312], ["O", "2a", 0.2478, 1.0015, 0.0438], ["O", "2a", 0.2902, 0.4601, 0.616], ["O", "2a", 0.31, 0.2241, 0.3665], ["O", "2a", 0.4605, 0.1536, 0.7381]], "relaxed_in": "r²SCAN", "starting_structure": "a calculated one from the Open Quantum Materials Database"}, "values": {"electron_frohlich_coupling": 4.14, "electron_polaron_binding_meV": 187, "electron_polaron_mass_m_e": 3.6, "hole_frohlich_coupling": null, "hole_polaron_binding_meV": null, "hole_polaron_mass_m_e": null, "mean_longitudinal_polar_phonon_meV": 42}, "ground_state": {"method": "r²SCAN", "program": "dft", "energy_above_hull_meV_per_atom": 38, "magnetic_order": "none"}, "notes_on_the_results": {"notes": ["ε∞ is 3.49 and ε₀ is 9.94, and 1/ε∞ − 1/ε₀, as a mean over directions, is 0.185. The longitudinal polar modes that screen most lie between 14 and 109 meV. One mean stands for them only roughly.", "Electrons, at Γ: the conductivity mass is 1.3, and α uses ⟨√m⟩² = 1.3. Summed over the polar modes, α is 4.14, and with a mean phonon of 42 meV the length √(ħ/2mω) is 8.2 Å. The polaron is bound by 187 meV, and its mass is 3.6.", "Holes, at the zone-boundary point k = (0.5, 0.5, −0.5): the conductivity mass is 4.8, and α uses ⟨√m⟩² = 7.0, over 2 bands. Summed over the polar modes, α is 9.44, and with a mean phonon of 43 meV the length √(ħ/2mω) is 3.6 Å. The polaron is bound by 526 meV, and its mass is 650. The bands' mixing, which is left out, would make the polaron heavier. By direction and band, the masses run from about 1.8 to 48 or more, so one mass stands for them only roughly. The polaron's binding and mass are unsure, since so strongly coupled a carrier may well trap itself and hop, which a large polaron's model doesn't describe. None of these numbers for the holes counts as a value, since in r²SCAN another valley at a point near k = (0.32, 0, 0.37), or a flat stretch of the band, lies within 0.05 eV of their edge, and the model leaves that out."]}, "run_times": {"this_property": ["r²SCAN DFPT Γ-point phonons, permittivity and Born charges with their ground state (22 atoms, 36 k-points, further k-points of its own for the field's response): 1.8 min on 16 vCPUs (Intel Xeon).", "r²SCAN single point with band energies, 4 runs (22 atoms, 36 k-points): from 13 s (bands at 36 k-points) to 52 s (bands at 105 k-points) on 16 vCPUs (Intel Xeon), summing to 2.0 min.", "r²SCAN single point with band energies, 2 runs (22 atoms, 36 k-points): 27 s (bands at 6 k-points) and 30 s (bands at 15 k-points) on 4 vCPUs (Intel Xeon).", "Together these used 65 vCPU-minutes."]}}